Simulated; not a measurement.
{"formula": "C13H11NOS", "space_group": "P2_1", "property": "electric field gradients and quadrupole couplings", "method": {"name": "r²SCAN+rVV10", "program": "dft", "known_error": "In our tests on 74 crystals, 83 quadrupole couplings of various elements lay typically 10% from the measured ones, and within 25% four times in five, though small ones can be far off."}, "notes": ["The gradients are for atoms at rest. Vzz is the tensor's principal value of largest size. A coupling is the size of eQVzz/h, for the isotope's tabulated quadrupole moment Q (Stone, IAEA, INDC(NDS)-0833, 2021). A site's number counts its element's sites in the structure's order.", "Our tests had no ²H, and no ¹⁴N in a molecule. Where water or a CH₃, NH₃ or NH₄ group turns, a measured coupling is an average, and can be far smaller.", "The remaining notes are on the crystal's structure and ground state.", "In a crystal of molecules, the gap in r²SCAN+rVV10 was typically 35 to 45% narrower than by G₀W₀ in our tests."], "caution": "Some of these results are doubtful; see the notes after them.", "structure": {"cell": {"a": 5.668, "b": 8.423, "c": 10.851, "beta": 96.18}, "sites": [["C", "2a", 0.0076, 0, 0.163], ["C", "2a", 0.0555, 0.7734, 0.7031], ["C", "2a", 0.0941, 0.8687, 0.0861], ["C", "2a", 0.1305, 0.2689, 0.2224], ["C", "2a", 0.1484, 0.7095, 0.153], ["C", "2a", 0.1776, 0.5072, 0.7644], ["C", "2a", 0.1576, 0.1307, 0.1563], ["C", "2a", 0.2082, 0.6452, 0.6966], ["C", "2a", 0.3123, 0.9428, 0.0372], ["C", "2a", 0.3275, 0.1655, 0.602], ["C", "2a", 0.3322, 0.718, 0.2628], ["C", "2a", 0.4263, 0.2845, 0.5389], ["C", "2a", 0.4655, 0.1274, 0.7153], ["H", "2a", 0.0339, 0.345, 0.9949], ["H", "2a", -0.0197, 0.6634, 0.1798], ["H", "2a", 0.0799, 0.8786, 0.6484], ["H", "2a", 0.1595, 0.1111, 0.5688], ["H", "2a", 0.2105, 0.625, 0.0869], ["H", "2a", 0.2508, 0.3681, 0.2173], ["H", "2a", 0.295, 0.4067, 0.7586], ["H", "2a", 0.3512, 0.6515, 0.638], ["H", "2a", 0.3587, 0.3389, 0.4522], ["H", "2a", 0.4188, 0.0376, 0.7801], ["H", "2a", 0.457, 0.1746, 0.0578], ["O", "2a", 0.4486, 0.8785, 0.9718], ["N", "2a", 0.33, 0.0951, 0.078], ["S", "2a", 0.3135, 0.85, 0.3836]], "relaxed_in": "r²SCAN+rVV10", "starting_structure": "a measured one from the Crystallography Open Database"}, "values": {"sites": {"C1": {"Vzz_1e21_V_per_m2": 1.91, "asymmetry": 0.66}, "C2": {"Vzz_1e21_V_per_m2": 2.89, "asymmetry": 0.18}, "C3": {"Vzz_1e21_V_per_m2": -0.82, "asymmetry": 0.39}, "C4": {"Vzz_1e21_V_per_m2": 1.97, "asymmetry": 0.25}, "C5": {"Vzz_1e21_V_per_m2": -1.13, "asymmetry": 0.85}, "C6": {"Vzz_1e21_V_per_m2": 3.02, "asymmetry": 0.06}, "C7": {"Vzz_1e21_V_per_m2": -3.09, "asymmetry": 0.17}, "C8": {"Vzz_1e21_V_per_m2": 2.57, "asymmetry": 0.03}, "C9": {"Vzz_1e21_V_per_m2": 3.53, "asymmetry": 0.55}, "C10": {"Vzz_1e21_V_per_m2": 2.03, "asymmetry": 0.07}, "C11": {"Vzz_1e21_V_per_m2": -2.07, "asymmetry": 0.34}, "C12": {"Vzz_1e21_V_per_m2": -2.17, "asymmetry": 0.18}, "C13": {"Vzz_1e21_V_per_m2": 1.93, "asymmetry": 0.13}, "H1": {"Vzz_1e21_V_per_m2": 2.68, "asymmetry": 0.02, "isotope": "2H", "quadrupole_coupling_size_MHz": 0.185, "highest_NQR_line_MHz": 0.14}, "H2": {"Vzz_1e21_V_per_m2": 2.69, "asymmetry": 0.03, "isotope": "2H", "quadrupole_coupling_size_MHz": 0.186, "highest_NQR_line_MHz": 0.141}, "H3": {"Vzz_1e21_V_per_m2": 2.92, "asymmetry": 0.06, "isotope": "2H", "quadrupole_coupling_size_MHz": 0.202, "highest_NQR_line_MHz": 0.154}, "H4": {"Vzz_1e21_V_per_m2": 2.93, "asymmetry": 0.06, "isotope": "2H", "quadrupole_coupling_size_MHz": 0.203, "highest_NQR_line_MHz": 0.155}, "H5": {"Vzz_1e21_V_per_m2": 2.67, "asymmetry": 0.03, "isotope": "2H", "quadrupole_coupling_size_MHz": 0.185, "highest_NQR_line_MHz": 0.14}, "H6": {"Vzz_1e21_V_per_m2": 2.88, "asymmetry": 0.06, "isotope": "2H", "quadrupole_coupling_size_MHz": 0.199, "highest_NQR_line_MHz": 0.153}, "H7": {"Vzz_1e21_V_per_m2": 2.86, "asymmetry": 0.06, "isotope": "2H", "quadrupole_coupling_size_MHz": 0.198, "highest_NQR_line_MHz": 0.151}, "H8": {"Vzz_1e21_V_per_m2": 2.87, "asymmetry": 0.07, "isotope": "2H", "quadrupole_coupling_size_MHz": 0.198, "highest_NQR_line_MHz": 0.152}, "H9": {"Vzz_1e21_V_per_m2": 2.98, "asymmetry": 0.07, "isotope": "2H", "quadrupole_coupling_size_MHz": 0.206, "highest_NQR_line_MHz": 0.158}, "H10": {"Vzz_1e21_V_per_m2": 2.81, "asymmetry": 0.06, "isotope": "2H", "quadrupole_coupling_size_MHz": 0.194, "highest_NQR_line_MHz": 0.149}, "H11": {"Vzz_1e21_V_per_m2": 2.98, "asymmetry": 0.16, "isotope": "2H", "quadrupole_coupling_size_MHz": 0.206, "highest_NQR_line_MHz": 0.163}, "O": {"Vzz_1e21_V_per_m2": -13.6, "asymmetry": 0.36, "isotope": "17O", "quadrupole_coupling_size_MHz": 8.42, "highest_NQR_line_MHz": 2.47}, "N": {"Vzz_1e21_V_per_m2": -5.92, "asymmetry": 0.34, "Vzz_axis": "at 89° to the line to its nearest atom, an H", "isotope": "14N", "quadrupole_coupling_size_MHz": 2.92, "highest_NQR_line_MHz": 2.44}, "S": {"Vzz_1e21_V_per_m2": 15.8, "asymmetry": 0.41, "isotope": "33S", "quadrupole_coupling_size_MHz": 26.5, "highest_NQR_line_MHz": 13.6}}}, "ground_state": {"method": "r²SCAN+rVV10", "program": "dft", "energy_above_hull_meV_per_atom": 172, "magnetic_order": "none"}, "notes_on_the_results": {"notes": ["By Löwdin's projections, N's p orbital along the axis of Vzz holds 1.55 electrons, and the two across it 1.25 each on average. These counts move charge from anions to cations, so they compare only between sites with like neighbours, and to about 0.03 electron. In our tests such counts followed large changes of a gradient, but not always those of about 10%.", "Where the asymmetry is near 1, Vzz's sign and axis say little."]}, "run_times": {"this_property": ["r²SCAN+rVV10 single point with electric field gradients (54 atoms, 90 k-points): 39 s on 16 vCPUs (Intel Xeon).", "r²SCAN+rVV10 single point (54 atoms, 90 k-points): 66 s on 16 vCPUs (Intel Xeon).", "Together these used 28 vCPU-minutes."]}}